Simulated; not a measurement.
{"formula": "In2GeSe", "space_group": "I-42d", "property": "point defect", "of": {"defect": "interstitial H"}, "method": {"name": "r²SCAN+rVV10 supercell at one k-point, searched from several starting structures in PBEsol, corrected for its size, and set against HSE06's band edges", "program": "VASP 6.6.1, with our DFT code for the band edges and the permittivity, and pydefect 0.10.1 for the correction", "known_error": "Hydrogen's levels were 0.07 eV from measured ones on average in eight semiconductors; formation energies were 0.5 eV off for Schottky and Frenkel pairs, nearly all in halides, and a like calculation of neutral oxygen vacancies was 0.8 eV off."}, "notes": ["Charges from +1 to −1 were calculated, in a supercell of 48 atoms whose images lie 11.5 Å apart. There, at one mean-value k-point, away from Γ, VASP relaxed twelve defect structures with PBEsol, and then, with r²SCAN+rVV10, the best at each charge that the defect held. A relaxation stops, often at its first step in the second functional, once it is predicted to gain under 4 meV more in the first or 8 meV in the second, and that gain is counted. One that runs out of steps may have up to 50 meV left. The size correction (after Kumagai and Oba) uses a static permittivity of 15.5 to 17.1 by axis, from our DFT code's perturbation theory with r²SCAN. That functional gives this crystal a direct gap of only 0.24 eV, so the permittivity is a rough one, from a coarse k-mesh that avoids the points of high symmetry.", "H₂ is taken as no richer than at 1000 K and 1 bar, and all else is at 0 K."], "caution": "Some of these results are doubtful; see the notes after them.", "values": {"host_band_gap_eV": 0.49, "stable_charges": [1, 0], "transition_levels": [{"charges": "+1/0", "above_valence_band_eV": 0.48, "below_conduction_band_eV": 0.0, "kind": "shallow donor"}], "formation_energy_with_fermi_level_at_valence_band_top_eV": {"+1": 0.8, "0": 1.28}, "formation_energy_with_fermi_level_in_mid_gap_eV": 1.04, "growth_for_these_energies": {"favours_the_defect": "most", "chemical_potentials_from_elements_at_0_K_eV": {"H": -0.71}, "in_equilibrium_with": ["H₂ gas at 1000 K and 1 bar"]}}, "structure": {"cell": {"a": 6.122, "c": 12.458}, "sites": [["In", "8d", 0.2283, 0.25, 0.125], ["Ge", "4a", 0, 0, 0], ["Se", "4b", 0, 0, 0.5]], "relaxed_in": "r²SCAN+rVV10", "starting_structure": "a calculated one from the Alexandria database"}, "ground_state": {"method": "r²SCAN+rVV10", "program": "our DFT code", "energy_above_hull_meV_per_atom": 15, "magnetic_order": "none"}, "notes_on_the_results": {"notes": ["Aligned by the mean electrostatic potential, HSE06's valence-band top lies 0.12 eV below r²SCAN+rVV10's, and its conduction-band bottom 0.15 eV above r²SCAN+rVV10's, whose gap is 0.21 eV with the supercell's settings. Unless it is said below, a deep level stays put while those edges move, so its depth changes by that edge's shift.", "The level (+1/0) is shallow: no deeper state of its electron was found by a search that began in PBEsol, and a hydrogen-like model with a calculated band mass of 0.053 free-electron masses binds it by under 0.01 eV.", "At a charge of +1, it has 1 Ge at 1.60 Å and 1 In at 1.93 Å.", "With the Fermi level at the valence-band top, the formation energy is 2.65 eV at a charge of −1. By these runs that charge is never stable, and in a larger cell the defect may not keep it.", "Only its likeliest places were calculated, so a lower one may have been missed. With so narrow a gap in r²SCAN the bands are far from parabolic, so the band mass is rough, and so is a shallow level's depth. Only the nearest neighbours are listed, so longer bonds may be left out.", "The remaining notes are on the crystal's structure and ground state.", "In r²SCAN+rVV10, a gap as narrow as this crystal's is often half the real one, or less."]}, "run_times": {"this_property": ["Our DFT code, r²SCAN single point, 2 runs (8 atoms): 6 s (36 k-points) and 12 s (200 k-points) on 4 vCPUs (AMD EPYC).", "Our DFT code, r²SCAN single point with band energies, 4 runs (8 atoms): from 7 s (75 k-points, bands at 4 k-points) to 19 s (5×5×5 k-mesh, bands at 70 k-points) on 4 vCPUs, summing to 47 s.", "Our DFT code, HSE06 single point with band energies, 2 runs (8 atoms, 75 k-points): 56 s (bands at 1 k-point) and 68 s (bands at 3 k-points) on 16 vCPUs (AMD EPYC).", "Our DFT code, r²SCAN DFPT permittivity and Born charges with their ground state (8 atoms, 32 k-points): 7.5 min on 4 vCPUs (Intel Xeon 6975P-C).", "Our DFT code, r²SCAN DFPT Γ-point phonons with their ground state (8 atoms, 32 k-points): 12 min on 4 vCPUs (Intel Xeon 6975P-C).", "pydefect, finite-size charge corrections, 12 runs: 2 to 3 s each on 4 vCPUs, summing to 31 s.", "Its runs, timed or not, include those on the perfect crystal, and any on an element, but not those behind its hull of competing phases."]}}